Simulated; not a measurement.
{"formula": "Ca3(BO3)2", "space_group": "P-1", "property": "relaxed structure and formation energy", "method": {"name": "r²SCAN", "program": "dft", "known_error": "On oxides and halides in our tests, it missed measured formation enthalpies by 0.07 eV per atom and volumes by 1% on average. Its competing phases and elements may have used any of our builds. Put on one zero, their energies agreed within 0.13 meV per atom in nine of ten, but about one magnetic run in fifty ended in another state."}, "notes": ["A learned potential took the relaxation's first steps, and DFT finished it. No distortion of lower symmetry was looked for, except any that an order of spins or orbitals brings, so the crystal may be unstable against one.", "The hull is built from a list of measured and predicted phases of these elements, in the same method. Most of those were relaxed by a learned potential and then loosely by DFT, which in a few left the potential's cell as it was.", "A label such as Ca1 counts that element's sites, in the structure's order.", "The formation energy is relative to fcc Ca, α-rhombohedral B and O₂ molecules.", "The gap in r²SCAN is typically 20 to 30% too narrow, by our tests."], "structure": {"cell": {"a": 4.981, "b": 5.34, "c": 6.057, "alpha": 112.2, "beta": 93.64, "gamma": 116.71}, "sites": [["Ca", "1a", 0, 0, 0], ["Ca", "2i", 0.2618, 0.4307, 0.6716], ["B", "2i", 0.3293, 0.7713, 0.2524], ["O", "2i", 0.2061, 0.9653, 0.3248], ["O", "2i", 0.2073, 0.5139, 0.3063], ["O", "2i", 0.4598, 0.1948, 0.8827]], "relaxed_in": "r²SCAN", "before_relaxation": {"source": "a calculated one from the Alexandria database", "space_group": "P-1", "cell": {"a": 5.033, "b": 5.414, "c": 6.105, "alpha": 112.18, "beta": 93.66, "gamma": 116.49}, "sites": [["Ca", "1a", 0, 0, 0], ["Ca", "2i", 0.2606, 0.427, 0.6714], ["B", "2i", 0.3281, 0.7678, 0.2513], ["O", "2i", 0.2005, 0.957, 0.3214], ["O", "2i", 0.2109, 0.5135, 0.3075], ["O", "2i", 0.4618, 0.1976, 0.8837]]}}, "values": {"formation_energy_eV_per_atom": -3.087, "energy_above_hull_meV_per_atom": 59, "cohesive_energy_eV_per_atom": 6.33, "band_gap_eV": 4.71, "gap_is_direct": true, "least_direct_gap_eV": 4.71, "density_g_per_cm3": 3.09, "volume_Å3_per_atom": 11.62, "magnetic_order": "none", "dimensions_of_bonding": 3, "is_polar": false, "nearest_neighbours_Å": {"B–O": 1.36, "Ca–O": 2.27}, "neighbours": {"Ca1": "6 O (2 at 2.27, 2 at 2.32 and 2 at 2.34 Å) [CaO₆ octahedron, angles 81 to 99°]", "Ca2": "8 O (7 at 2.35 to 2.52 and 1 at 3.11 Å) [1 more O at 3.40 Å]", "B": "3 O (1 at 1.36, 1 at 1.38 and 1 at 1.41 Å)", "O1": "1 B at 1.38 Å and 4 Ca (3 at 2.27 to 2.46 and 1 at 3.11 Å)", "O2": "1 B at 1.41 Å and 4 Ca at 2.32 to 2.51 Å", "O3": "1 B at 1.36 Å and 3 Ca (1 at 2.34, 1 at 2.48 and 1 at 2.52 Å)"}, "shortest_distances_of_other_pairs_Å": {"Ca–B": 2.78, "Ca–Ca": 3.27}, "lowest_mixture_of_other_formulas": [{"formula": "Ca2B2O5", "space_group": "P2_12_12_1", "share_of_atoms": 0.818, "formation_energy_eV_per_atom": -3.066, "structure_is_from": "the Materials Project"}, {"formula": "CaO", "space_group": "Fm-3m", "share_of_atoms": 0.182, "formation_energy_eV_per_atom": -3.219, "structure_is_from": "the Materials Project"}], "energy_above_that_mixture_meV_per_atom": 7}, "measured": ["Measured on Ca3(BO3)2 (takedaite, R-3c): density 3.1 g/cm³ (measured specific gravity).", "Measured on Ca3(BO3)2 (R-3c): density 3.1 g/cm³.", "Measured on Ca3(BO3)2 (R-3c): formation enthalpy -3429.1 kJ/mol, or -3.2309 eV/atom (298 K).", "Measured on Ca3B2O6 (R-3c): formation enthalpy -3420 kJ/mol (298 K).", "Measured on Ca3B2O6 (R-3c): volume 11.60 Å³/atom (diffraction)."], "notes_on_the_results": {"notes": ["Through its 6 O, Ca1 shares faces with 2 Ca, edges with 4 Ca, and corners with 2 Ca (Ca–O–Ca 103°) and 6 B. Through its 8 O, Ca2 shares faces with 2 Ca, edges with 5 Ca and 2 B, and corners with 5 Ca and 4 B. Through its 3 O, B shares edges with 2 Ca, and corners with 7 Ca.", "The crystal lies 59 meV per atom above another structure of this formula, a measured one (COD 9007607) in space group R-3c. That structure has a formation energy of −3.146 eV per atom and 11.5 Å³ per atom, and is listed with 22 atoms in its primitive cell. On its own mesh of k-points, that structure's gap is 5.7 eV in r²SCAN.", "No moments survive from a start with parallel spins.", "The band gap is direct, at Γ."]}, "run_times": {"relaxation_and_ground_state": ["The learned potential PET-MAD, first guess at the structure, which DFT may not use (11 atoms): 16 s on 4 vCPUs (AMD EPYC).", "r²SCAN single point (11 atoms, 80 k-points, spin-polarised): 15 s on 4 vCPUs (AMD EPYC).", "r²SCAN single point (11 atoms, 336 k-points): 8 s on 16 vCPUs (Intel Xeon).", "r²SCAN relaxation (11 atoms, 80 k-points, 5 steps): 8 s on 16 vCPUs (AMD EPYC).", "r²SCAN single point with band energies (11 atoms, 80 k-points, bands at 244 k-points): 8 s on 16 vCPUs (AMD EPYC).", "r²SCAN single point with band energies (11 atoms, 80 k-points, bands at 7 k-points): 9 s on 4 vCPUs (AMD EPYC).", "Together these used 9.1 vCPU-minutes."]}}